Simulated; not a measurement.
{"fragment": "cyclo[CCH2CH2CHCHCH2CHCH]", "formula": "C8H10", "face": "Rh(100)", "about": "Part of a network of reactions for the thermal atomic layer deposition of Rh on itself. The slab was cut from the crystal at rev-vdW-DF2's lattice (a = 3.811 Å), and is 7.6 Å thick, with its lowest 60% of atoms held. In rev-vdW-DF2 its surface energy is 14% above that of the lowest face that was tried, (111). In rev-vdW-DF2's tests of this slab with Cl, CO and an adatom, a finer k-mesh than the energies' moved an energy of adsorption by up to 0.01 eV (0.6%), a wider cell (where the site was the same) by 0.007 eV (0.4%), and more held layers by 0.02 eV (1.1%), where the percentages are of those energies' mean size.", "method": "Plane-wave PAW DFT. rev-vdW-DF2 made the structures and vibrations, from starts that learned potentials proposed, and r²SCAN+rVV10, optB88-vdW and RPBE are single points on those structures. optB88-vdW is close kin to rev-vdW-DF2, so their agreement shows little, and RPBE has no dispersion, so it binds large fragments too weakly. A star marks what is adsorbed. Each fragment is alone in its cell on a clean face, where a film that grows is crowded and rough. Energies are electronic, with no zero-point energy unless they say so. The slab is Rh80, with its lowest 48 atoms held, in a cell of 1.16 nm² by 25 Å, with a dipole correction. Its k-mesh is 2×2 shifted for structures and 3×3 for energies, which are extrapolated from a Gaussian smearing of 0.2 eV. Each energy had a search for lower electronic states. rev-vdW-DF2's also tested for a magnet, and the other methods have spin only where it found one. Free molecules and solids were relaxed in rev-vdW-DF2 too, in cells and meshes of their own, and each method has one cutoff for them and the slab. Atoms count as bonded within 1.22 times the sum of their covalent radii plus 0.1 Å, and hollows of different stacking aren't told apart. Wavenumbers are with the slab held still, so by the reduced mass the stretch of a bond to one of its atoms is too low, by up to about half where that atom is much the lighter.", "search": "The learned potential PET-MAD relaxed 112 starts, which were made by docking it at random sites. It then tried 96 changes to the lowest. Another learned potential relaxed 144 more starts. DFT relaxed 4 of the proposed structures.", "known_errors": ["Against 9 binding energies of H, O and small molecules on Ru, Rh and Ir, derived from measurements, the mean absolute error was 0.33 eV (29% of the mean size) in rev-vdW-DF2, 0.49 (43%) in r²SCAN+rVV10, 0.33 (29%) in optB88-vdW and 0.29 (25%) in RPBE. In rev-vdW-DF2, all of them were too strong. RPBE's error is mostly that of NH₃ and two alkanes, which it binds too weakly or not at all. In rev-vdW-DF2, 7 differences between them of over 0.2 eV (0.61 on average) were 25% off, and 100% had the right sign. So rev-vdW-DF2 missed our pass mark (0.2 eV and 25%, with differences under 50% off and 85% right in sign). Trends between faces are barely tested. No measured case had a halogen, a precursor or a large ligand, or was on Mo or a compound.", "A random 75 early fragments were searched again, about three times as hard and from another seed. In rev-vdW-DF2 that found a state over 0.1 eV lower (3% of a mean formation energy) in 6 of them, by at most 0.8 eV. The larger ones among them had had about 50 to 65 starts on PET-MAD, where later ones have 112."], "first_starts_that_became_something_else_on_PET-MAD": {"cyclo[CCCH2CH2CHCHCH2CH]* + H*": 9, "cyclo[CCH2CH2CHCCH2CHCH]* + H*": 6, "[CH]1[CH][CH2][CH]2[CH][C]2[CH2][CH2]1*": 6, "[CH]1[CH][C]2[CH2][CH2][CH][CH]2[CH2]1*": 3, "others": 8}, "formation_energy_eV": {"reaction": "8 CH4(g) → cyclo[CCH2CH2CHCHCH2CHCH]* + 11 H2(g)", "rev-vdW-DF2": 5.91, "r²SCAN+rVV10": 6.48, "optB88-vdW": 6.06, "RPBE": 9.11, "range": "3.20 eV, 46% of their mean size (0.57 eV without RPBE)", "signs": "agree"}, "in_rev-vdW-DF2": {"bonded": "C to 2 Rh (×3); C to 1 Rh (×2); H to 1 Rh", "bonds_to_the_slab_Å": {"C1–Rh(s)": [2.01, 2.08], "C2–Rh(s)": [2.19, 2.31], "C4–Rh(s)": [2.11], "C9–Rh(s)": [2.15, 2.54], "H10–Rh(s)": [1.98], "C11–Rh(s)": [2.16]}, "own_bonds_Å": {"C1–C2": 1.47, "C2–H3": 1.14, "C2–C4": 1.45, "C4–C6": 1.52, "C6–C9": 1.53, "C9–C11": 1.44, "C11–C13": 1.51, "C1–C16": 1.53, "C13–C16": 1.53}, "bader_charge_e": -0.32, "bader_charges_e": {"C1": -0.17, "C2": -0.17, "C4": -0.07, "C6": 0.06, "C9": -0.13, "C11": -0.08, "C13": 0.05, "C16": 0.04}, "work_function_eV": {"clean": 5.37, "with_it": 4.32}, "d_band_centre_of_the_bonded_atoms_when_clean_eV": -1.69, "largest_move_of_a_slab_atom_Å": 0.37, "wavenumbers_cm-1": "103 115 141 152 216 245 286 344 368 398 410 451 510 575 665 670 754 775 796 839 849 881 925 933 960 983 1020 1043 1084 1098 1146 1154 1182 1188 1259 1262 1269 1286 1309 1343 1381 1398 1413 1426 2493 2525 2858 2896 2910 2922 2942 2945 2960 3016", "poses_and_their_eV_above_it_on_the_structures_mesh": [["C to 2 Rh (×3); C to 1 Rh (×2); H to 1 Rh", 0.0], ["C to 2 Rh (×2); C to 1 Rh (×3)", 0.54]], "structure_Å": "C1 0.00 0.00 1.59; C2 -0.27 -1.44 1.69; H3 0.61 -2.13 1.97; C4 -1.54 -1.90 2.20; H5 -1.56 -2.89 2.66; C6 -2.53 -0.92 2.81; H7 -2.21 -0.70 3.85; H8 -3.50 -1.44 2.89; C9 -2.78 0.40 2.08; H10 -3.90 0.58 1.97; C11 -2.06 1.63 2.24; H12 -2.68 2.54 2.13; C13 -0.83 1.84 3.10; H14 -1.14 1.92 4.16; H15 -0.40 2.81 2.82; C16 0.21 0.72 2.92; H17 0.14 -0.02 3.74; H18 1.22 1.15 2.96; Rh(s) -1.52 0.70 0.36; Rh(s) 1.16 0.59 0.06; Rh(s) -1.62 -2.11 0.11; Rh(s) 1.20 -2.13 0.05; Rh(s) -4.27 0.61 0.03"}, "run_times": ["a search for a fragment's poses with the learned potential PET-MAD (98 atoms): 644 s on 16 vCPUs (AMD EPYC).", "relaxations with a learned potential, and not DFT (98 atoms): 21 s on one shared H100.", "rev-vdW-DF2 relaxation of a slab, 5 runs (80 to 98 atoms): 67 to 451 s each on 16 vCPUs (AMD EPYC, Intel Xeon).", "rev-vdW-DF2 single point on a slab, with a search for lower electronic states, 3 runs (80 to 98 atoms): 36 to 581 s each on 16 vCPUs (AMD EPYC).", "r²SCAN+rVV10 single point on a slab, with a search for lower electronic states, 2 runs (80 to 98 atoms): 157 to 442 s each on 16 vCPUs (AMD EPYC, Intel Xeon).", "optB88-vdW single point on a slab, with a search for lower electronic states, 2 runs (80 to 98 atoms): 129 to 168 s each on 16 vCPUs (Intel Xeon).", "RPBE single point on a slab, with a search for lower electronic states, 2 runs (80 to 98 atoms): 48 to 153 s each on 16 vCPUs (AMD EPYC, Intel Xeon).", "rev-vdW-DF2 force constants of an adsorbate by finite differences in the DFT code, 3 runs (98 atoms): 815 to 2,879 s each on 16 vCPUs (AMD EPYC, Intel Xeon)."]}